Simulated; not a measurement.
{"formula": "Ba2YCr2F11", "space_group": "P3_2", "property": "electric field gradients and quadrupole couplings", "method": {"name": "r²SCAN+U (U = 1 eV on Cr)", "program": "dft", "known_error": "In our tests on 74 crystals, none a known magnet or with a U, 83 quadrupole couplings lay typically 10% from the measured ones, but small ones can be far off, and in four salts with nearly degenerate d orbitals Fe's Mössbauer splittings were mostly 1.6 to 3 times too large."}, "notes": ["The gradients are for atoms at rest. Vzz is the tensor's principal value of largest size. A coupling is the size of eQVzz/h, for the isotope's tabulated quadrupole moment Q (Stone, IAEA, INDC(NDS)-0833, 2021). A site's number counts its element's sites in the structure's order.", "The gradients are those of the magnetic state, whose order, uneven filling of the orbitals or slight distortion can give a site a gradient or an asymmetry that the structure's symmetry forbids. Where it makes a site's atoms differ, the largest is given. An NQR line leaves out the hyperfine field of that order, which would split it.", "The remaining notes are on the crystal's structure and ground state.", "In our tests on five chlorides and bromides, the gap in r²SCAN with a U was up to 1.5 eV too narrow. We have tested no fluoride, whose gap may be several eV too narrow.", "r²SCAN+U can choose the wrong magnetic order, or give one to a crystal that really has none."], "caution": "Some of these results are doubtful; see the notes after them.", "structure": {"cell": {"a": 7.826, "c": 13.27}, "sites": [["Ba", "3a", -0.012, 0.1358, 0], ["Ba", "3a", 0.5055, 0.1896, 0.7978], ["Y", "3a", 0.1995, 0.5611, 0.2356], ["Cr", "3a", 0.0331, 0.3791, 0.7339], ["Cr", "3a", 0.3378, 0.2865, 0.5664], ["F", "3a", -0.0273, 0.3832, 0.1296], ["F", "3a", 0.0385, 0.2785, 0.3124], ["F", "3a", 0.0929, 0.5163, 0.6011], ["F", "3a", 0.0695, 0.1547, 0.5124], ["F", "3a", 0.062, 0.791, 0.0382], ["F", "3a", 0.1211, 0.4689, 0.8916], ["F", "3a", 0.257, 0.6439, 0.4118], ["F", "3a", 0.2905, 0.1655, 0.1423], ["F", "3a", 0.3682, 0.3349, 0.9413], ["F", "3a", 0.4691, 0.371, 0.4293], ["F", "3a", 0.599, 0.3596, 0.6188]], "relaxed_in": "r²SCAN+U (U = 1 eV on Cr)", "starting_structure": "a calculated one from the Materials Project"}, "values": {"sites": {"Ba1": {"Vzz_1e21_V_per_m2": 8.17, "asymmetry": 0.79, "Vzz_axis": "at 77° to its shortest bond (to F)", "isotope": "137Ba", "quadrupole_coupling_size_MHz": 46.6, "highest_NQR_line_MHz": 25.6}, "Ba2": {"Vzz_1e21_V_per_m2": 5.63, "asymmetry": 0.85, "Vzz_axis": "at 83° to its shortest bond (to F)", "isotope": "137Ba", "quadrupole_coupling_size_MHz": 32.1, "highest_NQR_line_MHz": 17.9}, "Y": {"Vzz_1e21_V_per_m2": -8.13, "asymmetry": 0.4}, "Cr1": {"Vzz_1e21_V_per_m2": 5.44, "asymmetry": 0.51, "isotope": "53Cr", "quadrupole_coupling_size_MHz": 19.7, "highest_NQR_line_MHz": 10.3}, "Cr2": {"Vzz_1e21_V_per_m2": -3.38, "asymmetry": 0.86, "isotope": "53Cr", "quadrupole_coupling_size_MHz": 12.3, "highest_NQR_line_MHz": 6.85}, "F1": {"Vzz_1e21_V_per_m2": -1.95, "asymmetry": 0.47}, "F2": {"Vzz_1e21_V_per_m2": -2.23, "asymmetry": 0.29}, "F3": {"Vzz_1e21_V_per_m2": 4.83, "asymmetry": 0.6}, "F4": {"Vzz_1e21_V_per_m2": 5.06, "asymmetry": 0.14}, "F5": {"Vzz_1e21_V_per_m2": 6.87, "asymmetry": 0.44}, "F6": {"Vzz_1e21_V_per_m2": 1.92, "asymmetry": 0.36}, "F7": {"Vzz_1e21_V_per_m2": 4.5, "asymmetry": 0.76}, "F8": {"Vzz_1e21_V_per_m2": 4.64, "asymmetry": 0.21}, "F9": {"Vzz_1e21_V_per_m2": 2.21, "asymmetry": 0.27}, "F10": {"Vzz_1e21_V_per_m2": 6.74, "asymmetry": 0.38}, "F11": {"Vzz_1e21_V_per_m2": 5.46, "asymmetry": 0.41}}}, "ground_state": {"method": "r²SCAN+U", "program": "dft", "energy_above_hull_meV_per_atom": 89, "magnetic_order": "ferromagnetic", "kind_of_order_is_decided_in_this_method": false}, "notes_on_the_results": {"notes": ["Where the asymmetry is near 1, Vzz's sign and axis say little.", "The remaining notes are on the crystal's structure and ground state.", "The crystal's relaxation moved far from the starting structure.", "The lowest calculated mixture of competing phases rests on the fitted energy of Cr, with which that metal's compounds are usually off by 0.1 eV for each of its atoms, and seldom by over 0.3. Alloys and other metal-rich compounds of Cr are left out in r²SCAN+U, and one of them might lower the mixture.", "The magnetic order is undecided, since the lowest states are too close to rank with confidence.", "The electrons with a U may settle in several states, and this is the lowest that a search found in this cell."]}, "run_times": {"this_property": ["r²SCAN+U single point with electric field gradients (48 atoms, 72 k-points, spin-polarised): 4.1 min on 16 vCPUs (Intel Xeon)."]}}